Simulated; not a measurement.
{"formula": "Pd2Au5Zn5", "space_group": "C2/m", "property": "Bader charges", "method": {"name": "r²SCAN, with Bader's analysis of the density", "program": "our DFT code", "known_error": "In our tests on over 100 crystals, our DFT code's and VASP's mean charges of an element differed by 0.01 e in the median, and by about 0.3 e at most, in perchlorates, where our DFT code's match a calculation with all the electrons."}, "notes": ["A Bader charge is not an oxidation state: in a salt it's usually smaller, and in an alloy it also counts how the atoms share the space.", "Our own script averages the atoms' charges, and gives any maximum of the density on a bond between two like atoms of a non-metal or metalloid to those atoms.", "Electrons between the atoms, as in an electride, count as an atom's unless the density has a maximum there.", "The values leave out spin–orbit coupling."], "structure": {"cell": {"a": 12.52, "b": 3.884, "c": 8.945, "beta": 120.27}, "sites": [["Pd", "4i", 0.3326, 0, 0.9869], ["Au", "2a", 0, 0, 0], ["Au", "4i", 0.0694, 0, 0.7417], ["Au", "4i", 0.1826, 0, 0.5356], ["Zn", "2d", 0, 0.5, 0.5], ["Zn", "4i", 0.2573, 0, 0.2258], ["Zn", "4i", 0.421, 0, 0.7564]], "relaxed_in": "r²SCAN", "starting_structure": "a calculated one from the Alexandria database"}, "values": {"mean_charges_e": {"Pd": -0.23, "Au": -0.48, "Zn": 0.57}, "mean_basin_volumes_Å3": {"Pd": 16.1, "Au": 19.4, "Zn": 11.7}}, "ground_state": {"method": "r²SCAN", "program": "our DFT code", "energy_above_hull_meV_per_atom": 43, "magnetic_order": "none"}, "run_times": {"this_property": ["Our DFT code, r²SCAN single point with Bader charges (12 atoms, 525 k-points): 24 s on 16 vCPUs (AMD EPYC)."]}}